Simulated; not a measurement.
{"material": "amorphous Si₂Ta₂O₉ on Si₃Ge", "family": "amorphous insulators on silicon, germanium and other cubic channels", "design": {"channel": "Si3Ge", "host": "Ta", "guest": "Si", "share": 0.5, "nitrogen": 0}, "what": "one cell of amorphous Si₂Ta₂O₉", "formula": "Ta16O72Si16", "method": "Quenched from the melt with the learned potential PET-MAD, which also gave the vibrations, and relaxed with its cell in r²SCAN (our DFT code). The gap with vibrations is from one snapshot, so its difference from the gap at rest is noisy. A gap is at Γ. It passes over one filled level for every 20 anions, and up to as many empty ones that are spread over fewer than ten atoms. The optical permittivity is from r²SCAN in VASP.", "check_against_measurements": {"summary": "This method failed its check, against internal photoemission from one group on 12 channels and photoemission from seven groups on silicon. Between channels, a change in the insulator's conduction edge over the channel's valence edge was 0.68 eV off (root mean square), where 0.5 was allowed and predicting no change gives 0.70. A change of insulator was 0.69 eV off for electrons, against 0.64, and 0.87 for holes, against 0.92. Without silica, both were about twice as far off as predicting no change. Against internal photoemission, the conduction edges of insulators other than silica lay 0.5 eV too low on silicon, on average, and 0.5 eV too high on germanium. Barriers for holes were 0.7 eV too high on average, and Al₂O₃'s and HfO₂'s on silicon 0.9 to 2.3 eV too high. Nine of the alloy channels weren't compared, SiGe among them. The channel's gap, which the barrier for electrons subtracts, is unchecked, as are the density, the permittivity and the bonds.", "properties": {}}, "caveats": ["By our own rule, a cell is partly crystallised if its cations' strongest Bragg peak is over half a perfect crystal's. Glassy ones have 0.15 to 0.4 of it, and some lie between.", "The hybrid's gaps of these glasses can miss those of real films by about 2 eV either way. Silica's is 9.9 eV against a measured 8.9 (Afanas'ev and Stesmans, 2000)."], "quench_ps": 13.8, "partly_crystallised": false, "density_g_cm3": 4.666, "optical_permittivity_zz": 2.974, "gap_ev": {"r2scan": 4.275, "hse06": 5.365, "dielectric_dependent_pbe0": 6.949, "dielectric_dependent_pbe0_with_vibrations": 6.491}, "cations": {"Si": {"anions_around": 4.0, "median_bond_angstrom": 1.619}, "Ta": {"anions_around": 5.312, "median_bond_angstrom": 1.935}}, "largest_force_left_ev_angstrom": 0.052, "structure_from_learned_potential": {"lattice_angstrom": [[11.769, 0.0, 0.0], [0.0, 11.769, 0.0], [0.0, 0.0, 11.769]], "sites_fractional": [["Si", 0.1517, 0.7482, 0.732], ["Si", 0.1151, 0.9996, 0.3581], ["O", 0.0508, 0.0688, 0.6734], ["O", 0.8397, 0.0408, 0.578], ["O", 0.577, 0.4271, 0.9833], ["O", 0.3342, 0.4029, 0.3501], ["O", 0.1087, 0.9769, 0.0031], ["Ta", 0.1614, 0.7178, 0.2415], ["O", 0.4261, 0.7192, 0.506], ["O", 0.835, 0.6093, 0.6434], ["Si", 0.7888, 0.8846, 0.071], ["O", 0.0681, 0.0169, 0.2294], ["O", 0.9061, 0.964, 0.8494], ["Ta", 0.4052, 0.3486, 0.7442], ["Si", 0.2415, 0.0348, 0.9783], ["Si", 0.0323, 0.9413, 0.1209], ["O", 0.5146, 0.2818, 0.8313], ["O", 0.0923, 0.4083, 0.0168], ["O", 0.2852, 0.7964, 0.1736], ["O", 0.2357, 0.1531, 0.0422], ["O", 0.3329, 0.1998, 0.6739], ["Si", 0.8343, 0.6212, 0.0686], ["Ta", 0.0453, 0.003, 0.8281], ["O", 0.5602, 0.0891, 0.5644], ["Ta", 0.409, 0.0842, 0.5548], ["O", 0.6625, 0.946, 0.4245], ["O", 0.1588, 0.2792, 0.2048], ["Ta", 0.1848, 0.2116, 0.762], ["O", 0.6384, 0.6549, 0.5428], ["O", 0.9102, 0.4275, 0.4216], ["O", 0.1415, 0.3377, 0.4335], ["O", 0.8561, 0.3335, 0.6664], ["O", 0.5681, 0.7533, 0.3439], ["O", 0.9031, 0.9579, 0.0846], ["Ta", 0.3917, 0.6572, 0.8516], ["O", 0.3825, 0.7334, 0.9916], ["Ta", 0.5963, 0.9065, 0.2827], ["Ta", 0.0152, 0.3536, 0.5242], ["O", 0.725, 0.897, 0.1944], ["O", 0.3841, 0.9827, 0.6839], ["O", 0.368, 0.9518, 0.4637], ["O", 0.2647, 0.3256, 0.8346], ["Ta", 0.2491, 0.2538, 0.3289], ["Ta", 0.9103, 0.5558, 0.3237], ["O", 0.2102, 0.7786, 0.6072], ["O", 0.9668, 0.2021, 0.5058], ["O", 0.5526, 0.6325, 0.8874], ["Ta", 0.2931, 0.8023, 0.4742], ["O", 0.9638, 0.5901, 0.0361], ["O", 0.8072, 0.5861, 0.1996], ["O", 0.6178, 0.1133, 0.9247], ["O", 0.4936, 0.8652, 0.156], ["O", 0.4159, 0.7659, 0.7437], ["Si", 0.9683, 0.0759, 0.5561], ["O", 0.3975, 0.5007, 0.7935], ["Si", 0.6447, 0.9899, 0.8696], ["Ta", 0.6148, 0.2663, 0.9663], ["O", 0.0219, 0.9944, 0.4587], ["O", 0.6814, 0.4744, 0.7899], ["O", 0.9373, 0.5051, 0.8053], ["Ta", 0.8207, 0.3966, 0.7982], ["O", 0.2341, 0.058, 0.8422], ["O", 0.0582, 0.812, 0.1553], ["Si", 0.5137, 0.1943, 0.2378], ["O", 0.7083, 0.9243, 0.9706], ["O", 0.2313, 0.6673, 0.8096], ["O", 0.0667, 0.184, 0.8784], ["O", 0.1621, 0.5914, 0.1418], ["O", 0.0328, 0.6559, 0.3283], ["Si", 0.5405, 0.666, 0.4475], ["Ta", 0.7004, 0.957, 0.5858], ["Ta", 0.464, 0.3801, 0.4296], ["O", 0.0301, 0.6914, 0.7111], ["O", 0.1975, 0.1071, 0.3805], ["O", 0.5489, 0.0645, 0.2664], ["O", 0.5176, 0.5318, 0.4122], ["O", 0.701, 0.0046, 0.7468], ["O", 0.3799, 0.218, 0.4586], ["O", 0.7672, 0.2963, 0.9191], ["O", 0.2574, 0.6842, 0.3716], ["O", 0.4595, 0.3807, 0.5953], ["O", 0.0316, 0.5, 0.6001], ["Si", 0.3808, 0.8364, 0.0857], ["Si", 0.9617, 0.5775, 0.6869], ["Si", 0.7721, 0.6862, 0.5474], ["O", 0.3771, 0.207, 0.2328], ["O", 0.8257, 0.6525, 0.4259], ["O", 0.5691, 0.8687, 0.6316], ["O", 0.8171, 0.754, 0.0515], ["O", 0.9959, 0.4634, 0.2146], ["O", 0.5745, 0.2338, 0.1179], ["O", 0.9682, 0.1928, 0.092], ["Si", 0.4752, 0.8902, 0.7269], ["Si", 0.6354, 0.5293, 0.9125], ["O", 0.1039, 0.2962, 0.6615], ["O", 0.1759, 0.8748, 0.3654], ["Si", 0.0557, 0.5104, 0.101], ["O", 0.5254, 0.9222, 0.8504], ["Ta", 0.0978, 0.2486, 0.0516], ["O", 0.1222, 0.8663, 0.7933], ["O", 0.7854, 0.8191, 0.5801], ["O", 0.3378, 0.9494, 0.018], ["O", 0.7525, 0.5575, 0.9783], ["O", 0.5571, 0.2897, 0.3337]]}, "structure_after_r2scan": {"lattice_angstrom": [[12.047, 0.344, -0.06], [0.344, 11.662, 0.187], [-0.06, 0.187, 11.404]], "sites_fractional": [["Si", 0.1398, 0.7446, 0.7512], ["Si", 0.1218, 0.0044, 0.3618], ["O", 0.9867, 0.0594, 0.6602], ["O", 0.8097, 0.043, 0.5286], ["O", 0.6268, 0.4256, 0.9983], ["O", 0.3328, 0.4, 0.3442], ["O", 0.1013, 0.9846, 0.0005], ["Ta", 0.1676, 0.7179, 0.2511], ["O", 0.4333, 0.7128, 0.5162], ["O", 0.8525, 0.5978, 0.6443], ["Si", 0.7981, 0.9103, 0.0753], ["O", 0.0899, 0.0288, 0.2243], ["O", 0.8953, 0.9933, 0.8835], ["Ta", 0.3875, 0.3633, 0.7494], ["Si", 0.2284, 0.0247, 0.9601], ["Si", 0.0361, 0.9524, 0.1262], ["O", 0.4916, 0.3257, 0.863], ["O", 0.1045, 0.4234, 0.0102], ["O", 0.2888, 0.7943, 0.183], ["O", 0.2363, 0.155, 0.9981], ["O", 0.3411, 0.2026, 0.6926], ["Si", 0.8448, 0.6548, 0.0451], ["Ta", 0.0199, 0.0147, 0.8172], ["O", 0.5585, 0.0786, 0.5587], ["Ta", 0.4103, 0.0813, 0.5724], ["O", 0.6491, 0.9114, 0.4297], ["O", 0.171, 0.268, 0.1916], ["Ta", 0.188, 0.2099, 0.7628], ["O", 0.6494, 0.6451, 0.5436], ["O", 0.911, 0.4408, 0.4143], ["O", 0.1352, 0.3385, 0.4157], ["O", 0.8662, 0.3171, 0.6544], ["O", 0.5638, 0.7342, 0.3357], ["O", 0.9047, 0.9766, 0.1169], ["Ta", 0.3903, 0.6591, 0.86], ["O", 0.4023, 0.716, 0.0119], ["Ta", 0.5985, 0.8888, 0.2773], ["Ta", 0.0107, 0.3437, 0.5092], ["O", 0.7305, 0.8788, 0.196], ["O", 0.4133, 0.0006, 0.7225], ["O", 0.3574, 0.9471, 0.5013], ["O", 0.2393, 0.3468, 0.8174], ["Ta", 0.2531, 0.2505, 0.329], ["Ta", 0.9146, 0.5757, 0.3155], ["O", 0.2064, 0.7696, 0.6259], ["O", 0.9485, 0.2037, 0.4737], ["O", 0.5473, 0.6072, 0.8712], ["Ta", 0.2936, 0.7941, 0.4942], ["O", 0.9721, 0.6121, 0.0164], ["O", 0.8216, 0.627, 0.1832], ["O", 0.5814, 0.1296, 0.8846], ["O", 0.4881, 0.8708, 0.153], ["O", 0.411, 0.7806, 0.7593], ["Si", 0.9365, 0.0757, 0.5267], ["O", 0.3673, 0.5208, 0.7754], ["Si", 0.6458, 0.0046, 0.8732], ["Ta", 0.6151, 0.2644, 0.9653], ["O", 0.0138, 0.9947, 0.4431], ["O", 0.7065, 0.4635, 0.7896], ["O", 0.9424, 0.4696, 0.8158], ["Ta", 0.8334, 0.362, 0.7974], ["O", 0.2072, 0.0401, 0.8167], ["O", 0.0639, 0.8202, 0.1633], ["Si", 0.5144, 0.1827, 0.2406], ["O", 0.7113, 0.989, 0.9973], ["O", 0.2305, 0.6945, 0.8476], ["O", 0.0538, 0.1957, 0.8613], ["O", 0.1645, 0.5982, 0.1426], ["O", 0.0388, 0.6601, 0.3351], ["Si", 0.5444, 0.6551, 0.4525], ["Ta", 0.6946, 0.949, 0.5864], ["Ta", 0.46, 0.3741, 0.4304], ["O", 0.0475, 0.6535, 0.7314], ["O", 0.2001, 0.1076, 0.393], ["O", 0.5551, 0.0518, 0.2719], ["O", 0.5182, 0.5224, 0.4189], ["O", 0.7072, 0.0025, 0.7479], ["O", 0.375, 0.2175, 0.4671], ["O", 0.7651, 0.2578, 0.9088], ["O", 0.2577, 0.677, 0.3899], ["O", 0.4531, 0.3786, 0.6005], ["O", 0.039, 0.4689, 0.6108], ["Si", 0.3795, 0.8297, 0.0891], ["Si", 0.9719, 0.5511, 0.6993], ["Si", 0.7781, 0.681, 0.5526], ["O", 0.3804, 0.1958, 0.2334], ["O", 0.8272, 0.6664, 0.4225], ["O", 0.5743, 0.8583, 0.646], ["O", 0.8321, 0.7907, 0.0158], ["O", 0.9975, 0.4791, 0.2045], ["O", 0.5749, 0.2199, 0.117], ["O", 0.9736, 0.2226, 0.0821], ["Si", 0.4924, 0.8867, 0.7503], ["Si", 0.6561, 0.5291, 0.9074], ["O", 0.113, 0.2456, 0.6296], ["O", 0.1853, 0.8767, 0.3774], ["Si", 0.0606, 0.5274, 0.0915], ["O", 0.5573, 0.903, 0.873], ["Ta", 0.1028, 0.2614, 0.0378], ["O", 0.0765, 0.8617, 0.7898], ["O", 0.7877, 0.8107, 0.5969], ["O", 0.3243, 0.9329, 0.0015], ["O", 0.7566, 0.596, 0.9619], ["O", 0.5524, 0.2776, 0.3371]]}, "run_times": ["r²SCAN and HSE06 on the channel's crystal in our DFT code (8 atoms): 120 s on 16 vCPUs (Intel Xeon).", "melt, quench and vibrations of the glass with PET-MAD, 6 runs (104 atoms): 1,718 to 2,191 s each on 4 vCPUs (AMD EPYC).", "r²SCAN relaxation of the glass in our DFT code, 6 runs (104 atoms): 182 to 539 s each on 16 vCPUs (AMD EPYC, Intel Xeon).", "levels of the glass in our DFT code, once with HSE06 and twice with dielectric-dependent PBE0, 6 runs (104 atoms): 229 to 577 s each on 16 vCPUs (AMD EPYC, Intel Xeon).", "melt and quench of the insulator on the channel with PET-MAD, 10 runs (221 atoms): 585 to 1,958 s each on 16 vCPUs (AMD EPYC, Intel Xeon).", "r²SCAN relaxation of the stack in our DFT code, 10 runs (221 atoms): 124 to 564 s each on 16 vCPUs (AMD EPYC, Intel Xeon)."]}